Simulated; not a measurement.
{"formula": "ZnPuCl6", "space_group": "P-31m", "property": "magnetic ground state among collinear orders", "method": {"name": "r²SCAN+rVV10", "program": "dft", "known_error": "On compounds of Ce, Yb and the actinides in our tests, it told rightly whether a magnet has a net moment or is an antiferromagnet in 29 of 41, and gave moments to 30 of 43 that have no magnetic order."}, "notes": ["The moments are spins alone, and a site's is that within a sphere whose radius is about 0.4 of its atom's shortest bond.", "The values with spin–orbit coupling rest on a further run, with no atom moved and the spins started along c. All the others leave it out. A small change in an actinide's spin doesn't show that the coupling matters little.", "A partly filled 5f shell has several states in r²SCAN, and a calculation can end in one that is up to 0.1 eV per atom above the lowest, with another gap and another ranking of the magnetic orders.", "The moments on plutonium are the spins alone, without the orbital moment, which opposes the spin and is usually as large or larger. The real moments on plutonium, and their order, may be quite different, or they may vanish.", "r²SCAN puts the filled 5f levels of plutonium too high and the empty ones too low, so the real gap may be much wider than r²SCAN's, as it was by 1.5 to 2 eV in our tests of three dioxides."], "caution": "Some of these results are doubtful; see the notes after them.", "structure": {"cell": {"a": 6.216, "c": 6.454}, "sites": [["Zn", "1a", 0, 0, 0], ["Pu", "1b", 0, 0, 0.5], ["Cl", "6k", 0.3144, 0, 0.2327]], "relaxed_in": "r²SCAN+rVV10", "starting_structure": "a calculated one from the Alexandria database"}, "values": {"magnetic_order": "ferromagnetic", "kind_of_order_is_decided_in_this_method": false, "net_moment_μB_per_formula_unit": 4.0, "magnetisation_T": 0.22, "site_moments_μB": {"Pu": 3.85}, "with_spin_orbit": {"sizes_of_spin_moments_μB": {"Pu": 3.68}, "net_spin_moment_μB_per_formula_unit": 3.85}, "without_it_on_the_same_k_points": {"sizes_of_spin_moments_μB": {"Pu": 3.85}, "net_spin_moment_μB_per_formula_unit": 4.0}, "list_of_orders": [{"order": "parallel spins", "energy_meV_per_magnetic_atom": 0}, {"order": "spins opposed in 2/3 of the Pu–Pu pairs at 6.22 Å and none at 6.45 Å", "energy_meV_per_magnetic_atom": 0.2}, {"order": "spins opposed in none of the Pu–Pu pairs at 6.22 Å and all at 6.45 Å", "energy_meV_per_magnetic_atom": 0.3}, {"order": "spins opposed in 2/3 of the Pu–Pu pairs at 6.22 Å and all at 6.45 Å", "energy_meV_per_magnetic_atom": 0.4}]}, "ground_state": {"method": "r²SCAN+rVV10", "program": "dft", "energy_above_hull_meV_per_atom": 79}, "notes_on_the_results": {"notes": ["By their coarse meshes of k-points, the list's energies can be several meV off.", "The lowest orders that were compared lie within 1 meV per magnetic atom of each other, so in this method the crystal would order only below about 10 K, if at all, unless other pairs of spins couple more strongly.", "The crystal's relaxation began in space group C2/m with 8 atoms in the primitive cell, and ended within 0.03 Å of the higher symmetry of space group P-31m.", "The magnetic order is undecided, since the lowest states are too close to rank with confidence. One of them has opposed spins and no net moment, and the values are for another.", "This is the lowest state found from eight collinear starts. The list's distances and energies, per Pu, are from rougher runs with fewer k-points, on the structure relaxed from parallel spins. With the two compared states relaxed and with the full k-points, the best other state lies 0.2 meV per Pu higher. In the rougher runs, an opposed order at +0.3 meV per Pu has a gap in r²SCAN+rVV10 that is 0.20 eV wider than parallel spins'."]}}